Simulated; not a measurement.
{"material": "amorphous B₀.₆Al₀.₄O₁.₅ on monolayer WSe₂", "family": "amorphous insulators on monolayer channels", "design": {"channel": "WSe2", "host": "B", "guest": "Al", "share": 0.4, "nitrogen": 0}, "what": "one periodic stack of amorphous B₀.₆Al₀.₄O₁.₅ and monolayer WSe₂, with two interfaces", "formula": "Al24W12B36H8O94Se24", "method": "A stack is periodic, with one perfect trigonal prismatic sheet of 12 formula units between the two faces of a film of the insulator. The film was melted and quenched alone by the learned potential PET-MAD, with every mass set to 25 u, and four hydrogens on each face, which extra anions balance (two H₂O in an oxide). Restraints kept it within 21 Å, the anions apart, and each hydrogen on an anion near its face. That potential, with D3's dispersion, laid the sheet on the film and set the stack's height. Then r²SCAN+rVV10 relaxed its atoms for up to about eight steps at Γ, and r²SCAN at one other k-point lined up the sheet and the film's middle by the potentials at their atoms. The insulator's edges are medians over 6 cells of the glass alone, which PET-MAD quenched and r²SCAN relaxed. They are from PBE0 with 1/ε∞ of exact exchange, in one snapshot of PET-MAD's zero-point and 300 K vibrations. The sheet is cut from the 2H crystal, as r²SCAN+rVV10 relaxes that. Its edges are the free sheet's in HSE06, each moved as spin–orbit coupling moves r²SCAN's. The code is our DFT code, but for the crystal, the spin–orbit shifts and the glass's ε∞, which are VASP's.", "check_against_measurements": {"summary": "This method failed its check, against 20 barriers for holes by photoemission on MoS₂ and WS₂ of one or more layers. A change of insulator was 1.31 eV off (root mean square), where 0.5 was allowed and predicting no change gives 1.28. The values were 1.0 eV off, and the worst, one each of TiO₂ and ZnO, 2.5 eV. Three changes of channel on silica were 0.95 eV off, against 0.57. Six conduction edges by internal photoemission were from 0.4 eV too low to 1.4 eV too high. These figures are from before hydrogen was tethered to the anions in the melt. The channel's gap, which the barrier for electrons subtracts, is unchecked, as are the density, the permittivity and the bonds.", "properties": {}}, "caveats": ["The barriers rest on the dipoles of the film's faces, which the potential and the assumed amount of hydrogen set, and the standard errors leave that out. The potential feels no long-range field, and nothing keeps a film unpolarised. So a stack's barriers are for the film's middle, between faces whose own can differ by 2 eV. An insulator that is grown on a sheet may meet it quite differently, and its screening of the sheet's gap isn't included.", "A stack has a gap if r²SCAN gives it over 0.3 eV at its one k-point. The others are averaged in, and the mean is unsound if they are the majority.", "By our own rule, a cell is partly crystallised if its cations' strongest Bragg peak is over half a perfect crystal's. Glassy ones have 0.15 to 0.4 of it, and some lie between.", "The hybrid's gaps of these glasses can miss those of real films by about 2 eV either way. Silica's is 9.9 eV against a measured 8.9 (Afanas'ev and Stesmans, 2000).", "The quick quench leaves defects in some films, such as molecules of water, or silicon with under four anions."], "this_stack": {"electron_barrier_ev": 2.875, "hole_barrier_ev": 4.182, "r2scan_gap_at_one_k_point_ev": 2.302}, "mean_of_all_stacks": {"electron_barrier_ev": 2.21, "hole_barrier_ev": 4.847, "percent_with_a_gap": 100.0}, "partly_crystallised": false, "strongest_bragg_peak_of_the_cations": 0.13, "closest_pair_across_without_hydrogen": {"atoms": "Se–O", "angstrom": 3.16}, "hydrogens_on_no_anion": 0, "oxygens_with_two_or_more_hydrogens": 0, "quench_ps": 14.1, "structure_from_learned_potential": {"lattice_angstrom": [[11.424, 0.0, 0.0], [-5.712, 9.894, 0.0], [0.0, 0.0, 26.79]], "sites_fractional": [["W", 0.1817, 0.6701, 0.0602], ["Se", 0.8493, 0.3369, 0.9986], ["Se", 0.8496, 0.3369, 0.1228], ["W", 0.3492, 0.0035, 0.0605], ["Se", 0.0152, 0.6696, 0.9981], ["Se", 0.0164, 0.6704, 0.1228], ["W", 0.1837, 0.1699, 0.0607], ["Se", 0.8492, 0.8361, 0.9984], ["Se", 0.8495, 0.8369, 0.1226], ["W", 0.3499, 0.5034, 0.0608], ["Se", 0.0165, 0.17, 0.9988], ["Se", 0.0156, 0.1696, 0.1219], ["W", 0.5166, 0.8362, 0.0601], ["Se", 0.183, 0.5038, 0.9988], ["Se", 0.1825, 0.5039, 0.1223], ["W", 0.5168, 0.3368, 0.0615], ["Se", 0.1826, 0.0031, 0.9984], ["Se", 0.1825, 0.0028, 0.1227], ["W", 0.6828, 0.6698, 0.0607], ["Se", 0.3513, 0.3362, 0.9996], ["Se", 0.349, 0.3366, 0.1231], ["W", 0.8487, 0.0024, 0.0604], ["Se", 0.5163, 0.6692, 0.9983], ["Se", 0.5161, 0.6701, 0.1227], ["W", 0.6825, 0.1703, 0.0607], ["Se", 0.3496, 0.8371, 0.9982], ["Se", 0.3498, 0.8361, 0.1214], ["W", 0.8495, 0.5039, 0.0608], ["Se", 0.5162, 0.1706, 0.999], ["Se", 0.5155, 0.1691, 0.1231], ["W", 0.0157, 0.8359, 0.0605], ["Se", 0.6827, 0.5028, 0.9987], ["Se", 0.6833, 0.5041, 0.1233], ["W", 0.016, 0.3375, 0.0606], ["Se", 0.6829, 0.0036, 0.9985], ["Se", 0.6823, 0.003, 0.1223], ["O", 0.2544, 0.8894, 0.3181], ["O", 0.994, 0.8343, 0.59], ["Al", 0.2611, 0.8912, 0.3862], ["O", 0.3115, 0.1482, 0.46], ["Al", 0.3649, 0.2411, 0.3132], ["Al", 0.5871, 0.2165, 0.5304], ["O", 0.5672, 0.5513, 0.5514], ["B", 0.0874, 0.1163, 0.3067], ["O", 0.2456, 0.4977, 0.5397], ["O", 0.6638, 0.9225, 0.5669], ["B", 0.1598, 0.1988, 0.5635], ["O", 0.2128, 0.5323, 0.3041], ["Al", 0.4911, 0.3501, 0.8255], ["B", 0.0035, 0.2568, 0.3562], ["O", 0.7789, 0.3025, 0.5104], ["B", 0.1659, 0.4178, 0.5889], ["O", 0.6544, 0.1706, 0.3258], ["Al", 0.6498, 0.525, 0.7415], ["O", 0.8701, 0.0506, 0.2352], ["B", 0.5712, 0.0635, 0.8787], ["O", 0.4002, 0.0553, 0.4021], ["Al", 0.6389, 0.7417, 0.5753], ["O", 0.906, 0.985, 0.6036], ["O", 0.1228, 0.2779, 0.5885], ["Al", 0.3628, 0.6403, 0.576], ["O", 0.5917, 0.1845, 0.4631], ["B", 0.5668, 0.8773, 0.5283], ["O", 0.0897, 0.1785, 0.8155], ["O", 0.2248, 0.6476, 0.38], ["Al", 0.8607, 0.6668, 0.6233], ["B", 0.774, 0.734, 0.4846], ["O", 0.5756, 0.3602, 0.5349], ["O", 0.23, 0.3651, 0.9033], ["O", 0.4639, 0.9239, 0.7317], ["B", 0.6816, 0.6486, 0.6699], ["O", 0.9111, 0.1496, 0.5142], ["B", 0.4404, 0.7949, 0.739], ["O", 0.0297, 0.671, 0.5491], ["B", 0.0599, 0.8732, 0.7472], ["B", 0.6394, 0.476, 0.5598], ["O", 0.5679, 0.1553, 0.7523], ["O", 0.0958, 0.7228, 0.8625], ["B", 0.5397, 0.5395, 0.4996], ["O", 0.3898, 0.7194, 0.6958], ["O", 0.1052, 0.8825, 0.5092], ["B", 0.4719, 0.0273, 0.7599], ["O", 0.5828, 0.7676, 0.414], ["O", 0.6229, 0.1868, 0.5965], ["Al", 0.3362, 0.4856, 0.8632], ["B", 0.2044, 0.1525, 0.4794], ["O", 0.0737, 0.0676, 0.4597], ["O", 0.4969, 0.6811, 0.618], ["B", 0.3485, 0.8898, 0.2829], ["O", 0.4968, 0.2294, 0.2881], ["O", 0.3045, 0.8791, 0.2355], ["O", 0.2601, 0.6139, 0.4668], ["O", 0.7289, 0.4179, 0.7578], ["O", 0.7881, 0.9703, 0.435], ["O", 0.7634, 0.271, 0.6676], ["O", 0.0083, 0.8104, 0.7013], ["O", 0.2747, 0.4003, 0.8028], ["Al", 0.0402, 0.8923, 0.4518], ["B", 0.4259, 0.4874, 0.3446], ["B", 0.1809, 0.501, 0.4955], ["Al", 0.933, 0.3154, 0.5354], ["O", 0.7203, 0.3927, 0.3217], ["O", 0.8719, 0.7793, 0.4511], ["O", 0.4555, 0.9763, 0.6317], ["O", 0.4666, 0.3987, 0.7639], ["O", 0.0976, 0.2439, 0.321], ["O", 0.3165, 0.4482, 0.7163], ["B", 0.3961, 0.0843, 0.8348], ["Al", 0.7283, 0.2675, 0.7293], ["O", 0.8344, 0.2034, 0.5938], ["O", 0.7686, 0.7879, 0.5283], ["O", 0.2204, 0.2363, 0.5178], ["O", 0.6828, 0.6125, 0.7987], ["Al", 0.5006, 0.0049, 0.4433], ["O", 0.1143, 0.881, 0.3988], ["O", 0.5416, 0.5161, 0.3654], ["O", 0.7368, 0.9732, 0.3097], ["O", 0.8571, 0.2635, 0.7629], ["O", 0.2651, 0.497, 0.6248], ["B", 0.1259, 0.3064, 0.8094], ["O", 0.3655, 0.4015, 0.3035], ["B", 0.0779, 0.7546, 0.68], ["O", 0.9612, 0.0081, 0.3059], ["Al", 0.8311, 0.0568, 0.5693], ["O", 0.3763, 0.9948, 0.7975], ["O", 0.4963, 0.4941, 0.8569], ["O", 0.941, 0.3158, 0.3345], ["O", 0.2013, 0.1189, 0.2934], ["B", 0.3571, 0.1497, 0.4127], ["B", 0.4892, 0.0636, 0.5945], ["O", 0.3504, 0.1798, 0.8283], ["B", 0.8504, 0.0087, 0.2847], ["O", 0.0522, 0.4119, 0.4881], ["B", 0.6181, 0.2689, 0.3091], ["O", 0.3553, 0.6492, 0.8702], ["O", 0.0537, 0.371, 0.8151], ["Al", 0.1634, 0.0774, 0.8117], ["Al", 0.512, 0.7905, 0.8428], ["Al", 0.5368, 0.6, 0.4199], ["O", 0.5676, 0.6038, 0.6979], ["O", 0.0457, 0.4395, 0.5866], ["O", 0.8729, 0.4186, 0.8247], ["O", 0.6034, 0.9802, 0.3969], ["O", 0.4346, 0.0689, 0.5511], ["Al", 0.8015, 0.3221, 0.3557], ["O", 0.6227, 0.7337, 0.8571], ["Al", 0.6111, 0.0008, 0.3308], ["O", 0.1343, 0.0743, 0.5814], ["O", 0.267, 0.7156, 0.6004], ["B", 0.3541, 0.4171, 0.757], ["O", 0.9988, 0.2156, 0.4023], ["O", 0.1337, 0.9462, 0.8524], ["B", 0.0102, 0.9685, 0.5928], ["O", 0.1242, 0.0077, 0.7525], ["O", 0.7355, 0.7269, 0.6288], ["B", 0.0897, 0.8204, 0.8338], ["O", 0.0383, 0.784, 0.786], ["O", 0.6976, 0.1624, 0.8921], ["O", 0.5611, 0.96, 0.4955], ["O", 0.4682, 0.7507, 0.7808], ["B", 0.9257, 0.3464, 0.8001], ["Al", 0.4017, 0.5762, 0.6702], ["O", 0.8018, 0.3236, 0.4198], ["B", 0.7319, 0.2751, 0.4611], ["O", 0.4902, 0.7387, 0.5297], ["O", 0.1746, 0.343, 0.2203], ["B", 0.0496, 0.7973, 0.5463], ["B", 0.2619, 0.5742, 0.35], ["Al", 0.0881, 0.6099, 0.5959], ["B", 0.7506, 0.4049, 0.8092], ["Al", 0.3431, 0.8195, 0.6545], ["O", 0.7537, 0.5271, 0.5864], ["O", 0.6469, 0.3689, 0.8412], ["O", 0.4716, 0.1014, 0.8756], ["O", 0.208, 0.8039, 0.6886], ["B", 0.2753, 0.6925, 0.4282], ["O", 0.3368, 0.8317, 0.4308], ["Al", 0.2072, 0.3881, 0.2814], ["O", 0.7587, 0.5946, 0.6872], ["O", 0.5438, 0.9378, 0.8691], ["O", 0.0039, 0.6483, 0.6459], ["O", 0.432, 0.4978, 0.4709], ["O", 0.3552, 0.2296, 0.3775], ["B", 0.6633, 0.9017, 0.4169], ["B", 0.6122, 0.6227, 0.8364], ["O", 0.6586, 0.6076, 0.4692], ["B", 0.7428, 0.2209, 0.6219], ["Al", 0.9383, 0.1076, 0.4529], ["O", 0.4591, 0.8969, 0.3012], ["O", 0.3563, 0.5427, 0.3696], ["H", 0.7915, 0.049, 0.2215], ["H", 0.1842, 0.9046, 0.3045], ["H", 0.363, 0.8761, 0.2102], ["H", 0.0899, 0.2637, 0.2126], ["H", 0.1389, 0.3411, 0.911], ["H", 0.7036, 0.2499, 0.8919], ["H", 0.2766, 0.6605, 0.8711], ["H", 0.0426, 0.6351, 0.8471]]}, "structure_after_r2scan": {"lattice_angstrom": [[11.424, 0.0, 0.0], [-5.712, 9.894, 0.0], [0.0, 0.0, 26.79]], "sites_fractional": [["W", 0.2113, 0.6743, 0.0597], ["Se", 0.8787, 0.3409, 0.9976], ["Se", 0.8791, 0.3406, 0.1225], ["W", 0.3786, 0.0082, 0.0598], ["Se", 0.0448, 0.674, 0.9973], ["Se", 0.0458, 0.6749, 0.1223], ["W", 0.2132, 0.174, 0.0598], ["Se", 0.8788, 0.8402, 0.997], ["Se", 0.8789, 0.8406, 0.1221], ["W", 0.3789, 0.5073, 0.0599], ["Se", 0.0452, 0.1733, 0.9979], ["Se", 0.0445, 0.1725, 0.1213], ["W", 0.5463, 0.8406, 0.0593], ["Se", 0.2121, 0.5084, 0.998], ["Se", 0.2123, 0.5084, 0.1221], ["W", 0.5462, 0.3413, 0.0605], ["Se", 0.2125, 0.0077, 0.9971], ["Se", 0.2121, 0.0075, 0.1223], ["W", 0.7126, 0.674, 0.0597], ["Se", 0.3807, 0.3408, 0.9979], ["Se", 0.3787, 0.3408, 0.1226], ["W", 0.8776, 0.006, 0.0595], ["Se", 0.5456, 0.6734, 0.9972], ["Se", 0.5458, 0.674, 0.122], ["W", 0.7124, 0.1739, 0.0599], ["Se", 0.3788, 0.8413, 0.9973], ["Se", 0.3798, 0.8407, 0.1211], ["W", 0.8792, 0.5076, 0.0601], ["Se", 0.5459, 0.175, 0.9981], ["Se", 0.5456, 0.1739, 0.1225], ["W", 0.0458, 0.8412, 0.0596], ["Se", 0.7125, 0.5069, 0.9976], ["Se", 0.7129, 0.5082, 0.1225], ["W", 0.0454, 0.341, 0.06], ["Se", 0.712, 0.0076, 0.997], ["Se", 0.712, 0.0068, 0.122], ["O", 0.2467, 0.8893, 0.3171], ["O", 0.9865, 0.8321, 0.5884], ["Al", 0.2544, 0.8941, 0.3851], ["O", 0.3062, 0.1483, 0.4602], ["Al", 0.3601, 0.2386, 0.3135], ["Al", 0.5771, 0.2139, 0.5309], ["O", 0.5577, 0.5499, 0.5509], ["B", 0.0836, 0.1172, 0.3093], ["O", 0.2378, 0.4978, 0.54], ["O", 0.6561, 0.9217, 0.5669], ["B", 0.1531, 0.1985, 0.5626], ["O", 0.214, 0.5316, 0.3037], ["Al", 0.4878, 0.3491, 0.8259], ["B", 0.0028, 0.2594, 0.3573], ["O", 0.7699, 0.2988, 0.5108], ["B", 0.1584, 0.4159, 0.5893], ["O", 0.6503, 0.1658, 0.3249], ["Al", 0.6443, 0.524, 0.7416], ["O", 0.8786, 0.0694, 0.2403], ["B", 0.561, 0.0603, 0.8783], ["O", 0.3941, 0.056, 0.4017], ["Al", 0.63, 0.7401, 0.5755], ["O", 0.8997, 0.9835, 0.6027], ["O", 0.116, 0.2762, 0.5886], ["Al", 0.3547, 0.6392, 0.5771], ["O", 0.5822, 0.1815, 0.4638], ["B", 0.5578, 0.8758, 0.5287], ["O", 0.0855, 0.1852, 0.8084], ["O", 0.2222, 0.6437, 0.3796], ["Al", 0.8528, 0.6676, 0.6231], ["B", 0.7661, 0.7337, 0.4846], ["O", 0.5683, 0.3591, 0.5349], ["O", 0.2221, 0.3434, 0.8971], ["O", 0.4516, 0.9186, 0.7319], ["B", 0.6742, 0.6492, 0.67], ["O", 0.9055, 0.1496, 0.5145], ["B", 0.4271, 0.7894, 0.7407], ["O", 0.0241, 0.6679, 0.5487], ["B", 0.0511, 0.8765, 0.7452], ["B", 0.6313, 0.4759, 0.5593], ["O", 0.561, 0.1503, 0.7529], ["O", 0.0483, 0.7215, 0.8651], ["B", 0.5315, 0.54, 0.4988], ["O", 0.3784, 0.7141, 0.6971], ["O", 0.1007, 0.8789, 0.5082], ["B", 0.4621, 0.0234, 0.7605], ["O", 0.5775, 0.7688, 0.4144], ["O", 0.6149, 0.1835, 0.5964], ["Al", 0.3354, 0.4804, 0.8656], ["B", 0.1991, 0.1536, 0.4793], ["O", 0.0681, 0.067, 0.4606], ["O", 0.4894, 0.6803, 0.6188], ["B", 0.3415, 0.8862, 0.2828], ["O", 0.4895, 0.2222, 0.2888], ["O", 0.3023, 0.8764, 0.2349], ["O", 0.2504, 0.6158, 0.4674], ["O", 0.7222, 0.416, 0.7569], ["O", 0.7828, 0.9724, 0.4355], ["O", 0.7527, 0.2657, 0.668], ["O", 0.0003, 0.8138, 0.6987], ["O", 0.2751, 0.4069, 0.8031], ["Al", 0.0342, 0.8922, 0.4518], ["B", 0.427, 0.4871, 0.344], ["B", 0.173, 0.502, 0.4959], ["Al", 0.9255, 0.3145, 0.5356], ["O", 0.7133, 0.3873, 0.322], ["O", 0.8657, 0.7801, 0.4518], ["O", 0.4478, 0.9736, 0.6324], ["O", 0.4631, 0.3985, 0.7641], ["O", 0.0976, 0.2468, 0.3227], ["O", 0.3107, 0.443, 0.7159], ["B", 0.3873, 0.0834, 0.8348], ["Al", 0.7204, 0.264, 0.73], ["O", 0.8268, 0.2009, 0.5942], ["O", 0.7593, 0.7866, 0.5285], ["O", 0.2151, 0.239, 0.5172], ["O", 0.6802, 0.6125, 0.7981], ["Al", 0.4919, 0.0024, 0.4429], ["O", 0.1082, 0.8845, 0.3982], ["O", 0.5431, 0.5184, 0.3652], ["O", 0.7277, 0.9657, 0.3097], ["O", 0.8519, 0.2651, 0.7631], ["O", 0.258, 0.4947, 0.6251], ["B", 0.1241, 0.3141, 0.8073], ["O", 0.3653, 0.4008, 0.3033], ["B", 0.0692, 0.7552, 0.6793], ["O", 0.9559, 0.0114, 0.3109], ["Al", 0.8241, 0.0552, 0.5691], ["O", 0.3668, 0.993, 0.7976], ["O", 0.4963, 0.4943, 0.8569], ["O", 0.9379, 0.3157, 0.3354], ["O", 0.1953, 0.116, 0.2952], ["B", 0.3527, 0.1515, 0.4128], ["B", 0.4799, 0.0608, 0.5952], ["O", 0.3438, 0.18, 0.8273], ["B", 0.8479, 0.0131, 0.2876], ["O", 0.0443, 0.4119, 0.4885], ["B", 0.6116, 0.2631, 0.3092], ["O", 0.3541, 0.6422, 0.8752], ["O", 0.0536, 0.3803, 0.8125], ["Al", 0.1571, 0.0827, 0.8089], ["Al", 0.5023, 0.7863, 0.8448], ["Al", 0.528, 0.6003, 0.4188], ["O", 0.561, 0.6043, 0.6983], ["O", 0.0377, 0.4376, 0.587], ["O", 0.872, 0.4257, 0.8233], ["O", 0.5976, 0.9802, 0.3973], ["O", 0.4243, 0.0673, 0.5522], ["Al", 0.7949, 0.3162, 0.3556], ["O", 0.6186, 0.7349, 0.8552], ["Al", 0.6036, 0.9952, 0.3308], ["O", 0.127, 0.0723, 0.5789], ["O", 0.2589, 0.7141, 0.6018], ["B", 0.3508, 0.4175, 0.7576], ["O", 0.9987, 0.2187, 0.4036], ["O", 0.1152, 0.9508, 0.8502], ["B", 0.0034, 0.9666, 0.591], ["O", 0.1238, 0.0107, 0.7499], ["O", 0.7281, 0.7276, 0.6288], ["B", 0.0612, 0.8219, 0.8335], ["O", 0.0193, 0.786, 0.7842], ["O", 0.6897, 0.1584, 0.889], ["O", 0.5503, 0.9573, 0.4957], ["O", 0.4514, 0.7453, 0.7831], ["B", 0.9245, 0.3526, 0.7989], ["Al", 0.3936, 0.5737, 0.6711], ["O", 0.7923, 0.315, 0.4198], ["B", 0.723, 0.2701, 0.4614], ["O", 0.4813, 0.7372, 0.5307], ["O", 0.1723, 0.3357, 0.2208], ["B", 0.0435, 0.7939, 0.5455], ["B", 0.2619, 0.573, 0.3496], ["Al", 0.0805, 0.6085, 0.5964], ["B", 0.7473, 0.4065, 0.8086], ["Al", 0.3354, 0.8181, 0.6564], ["O", 0.7458, 0.5287, 0.5858], ["O", 0.6435, 0.367, 0.8405], ["O", 0.4624, 0.1004, 0.8756], ["O", 0.1983, 0.8019, 0.6891], ["B", 0.2683, 0.6916, 0.4275], ["O", 0.3281, 0.8312, 0.4293], ["Al", 0.2066, 0.3868, 0.2808], ["O", 0.7516, 0.5945, 0.6866], ["O", 0.5286, 0.9325, 0.87], ["O", 0.9951, 0.6473, 0.6456], ["O", 0.4237, 0.4981, 0.4701], ["O", 0.3535, 0.2338, 0.378], ["B", 0.6582, 0.9029, 0.4173], ["B", 0.6093, 0.6235, 0.8357], ["O", 0.6502, 0.6084, 0.4689], ["B", 0.7342, 0.2171, 0.6222], ["Al", 0.9338, 0.1084, 0.4532], ["O", 0.4487, 0.8903, 0.3036], ["O", 0.3584, 0.5442, 0.3694], ["H", 0.8024, 0.0671, 0.2239], ["H", 0.1793, 0.9085, 0.303], ["H", 0.3625, 0.8721, 0.2107], ["H", 0.0881, 0.255, 0.2134], ["H", 0.1628, 0.3295, 0.9245], ["H", 0.6969, 0.2463, 0.8901], ["H", 0.2778, 0.6515, 0.8851], ["H", 0.0026, 0.6339, 0.8491]]}, "definitions": "The barrier for holes is the channel's valence edge less the insulator's, and that for electrons is the insulator's conduction edge less the channel's. By our own rule, the glass's valence edge passes over one filled level for every 20 anions, which in oxides usually puts it 0.2 to 0.7 eV under the highest, and with nitrogen can put it further. Its conduction edge passes over up to as many empty levels that are spread over fewer than ten atoms.", "run_times": ["r²SCAN and HSE06 on the channel in our DFT code, 2 runs (3 to 12 atoms): 24 to 45 s each on 16 vCPUs (AMD EPYC, Intel Xeon).", "melt, quench and vibrations of the glass with PET-MAD, 6 runs (125 atoms): 2,730 to 4,845 s each on 4 vCPUs (AMD EPYC).", "r²SCAN relaxation of the glass in our DFT code, 6 runs (125 atoms): 120 to 436 s each on 16 vCPUs (AMD EPYC, Intel Xeon).", "levels of the glass in our DFT code, once with HSE06 and twice with dielectric-dependent PBE0, 6 runs (125 atoms): 251 to 324 s each on 16 vCPUs (AMD EPYC, Intel Xeon).", "melt and quench of the film with PET-MAD, 16 runs (162 atoms): 988 to 3,281 s each on 4 vCPUs (AMD EPYC, Intel Xeon).", "relaxation of the sheet on the film with PET-MAD and D3, 16 runs (198 atoms): 589 to 755 s each on 4 vCPUs (AMD EPYC).", "r²SCAN+rVV10 relaxation of the stack in our DFT code, 16 runs (198 atoms): 75 to 157 s each on 16 vCPUs (AMD EPYC, Intel Xeon)."]}